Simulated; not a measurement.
{"formula": "GaNbO4", "space_group": "C2/m", "property": "band gap", "method": {"name": "HSE06, without phonons or spin–orbit coupling, but for the values that name the coupling", "program": "dft", "known_error": "In our tests on 35 oxides of early transition metals to which it gave over 4 eV, HSE06's gap was always wider than the measured one, mostly an edge of absorption, by 1.0 eV on average."}, "notes": ["HSE06's band edges were sought on its k-mesh, at points where the ground state's bands lie at or near their edges, and where its own levels pointed to a narrower gap. So a place that symmetry doesn't fix is usually taken from those bands, and is only rough.", "Coordinates of k are in the reciprocal axes of the conventional cell."], "structure": {"cell": {"a": 12.491, "b": 3.795, "c": 6.622, "beta": 107.9}, "sites": [["Ga", "4i", 0.1976, 0, 0.316], ["Nb", "4i", 0.1035, 0, 0.7323], ["O", "4i", 0.0543, 0, 0.3649], ["O", "4i", 0.1379, 0, 0.0162], ["O", "4i", 0.259, 0, 0.6454], ["O", "4i", 0.3621, 0, 0.2979]], "relaxed_in": "r²SCAN", "starting_structure": "a measured one from the Crystallography Open Database"}, "values": {"band_gap_eV": 5.12, "gap_type": "indirect", "valence_top_at": "near k = (0, 0.53, 0)", "conduction_bottom_at": "near k = (0.52, 0, 0.24)", "least_direct_gap_eV": 5.41, "least_direct_gap_at": "near k = (0.99, 0.36, −0.49)", "band_gap_with_spin_orbit_eV": 5.12}, "ground_state": {"method": "r²SCAN", "program": "dft", "energy_above_hull_meV_per_atom": 0, "band_gap_eV": 4.05, "magnetic_order": "none"}, "notes_on_the_results": {"notes": ["Spin–orbit coupling doesn't change the gap in r²SCAN on this structure, and so is taken not to change HSE06's.", "The remaining notes are on the crystal's structure and ground state.", "The crystal's relaxation began in space group C2 with 12 atoms in the primitive cell, and ended within 0.03 Å of the higher symmetry of space group C2/m."]}, "run_times": {"this_property": ["HSE06 single point with band energies (12 atoms, 36 k-points, bands at 6 k-points): 72 s on 16 vCPUs (Intel Xeon).", "r²SCAN+SOC single point with band energies (12 atoms, 72 k-points, with a search for the band edges): 2.2 min on 16 vCPUs (Intel Xeon).", "Together these used 55 vCPU-minutes.", "Of these, the runs added for a study of the band edges with spin–orbit coupling used 36 vCPU-minutes."]}}